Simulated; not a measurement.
{"formula": "BAs", "crystal": "BAs", "space_group": "F-43m", "property": "how much a point defect lowers the lattice thermal conductivity", "of": {"defect": "O on As's site", "site": "4c (0.25, 0.25, 0.25)", "charge": -1, "unpaired_electrons": 2, "guest's_distance_from_that_site_in_r²SCAN_Å": 0.75, "masses_amu": {"O": 16.0, "As": 74.9}, "1e20_per_cm3_as_percent_of_the_atoms": 0.14}, "series": ["Defects on As's site in BAs, at a charge of −1, as scatterers of heat", "O on As's site in BAs, at each charge, as a scatterer of heat", "O on As's site in different crystals, at a charge of −1, as a scatterer of heat"], "method": {"programs": "VASP 6.6.1 for the forces, phono3py 4.13 for three-phonon scattering and the Boltzmann equation, FourPhonon 1.3 for four-phonon scattering, and our own scripts for the sum over the three lowest branches, isotope scattering (by Tamura's formula), relaxations, force constants and T-matrix", "steps": ["The defect's spin and starting structure were taken from a separate search of ours in VASP, among several structures. By that search's energies in r²SCAN, set against HSE06's band edges, this is its stable charge for Fermi levels from 1.12 to 1.83 eV above the valence-band top, in a gap of 1.83 eV.", "It was relaxed in r²SCAN in supercells of 64 and 216 sites, and from r²SCAN's structure in HSE06 and in PBEsol in 64, each at that method's own lattice constants, in a uniform background charge, with its spin held. Since one k-point can distort a defect in the small supercell, r²SCAN relaxed it there with 4 symmetric ones, and the force that one alone then leaves was taken out of the other two methods' relaxations. Its distances and stretching constants are given for the large supercell in r²SCAN, and for the small one in the other two. ", "In each of those, force constants were calculated for the guest and its first neighbours, and for any far-moved or spin-bearing atoms and their neighbours, by moves of ±0.02 Å, with symmetry used for equivalent atoms. In r²SCAN's small supercell that was done for the nearest 19 atoms, out to about the second neighbours, and every method takes the outer ones' part from there. HSE06 and PBEsol take the change from the small supercell to the large one from r²SCAN. Further out, to about 9 Å, the change in the force constants comes from the defect's strain and the pure crystal's third-order constants.", "Each phonon's rate of scattering is the T-matrix's, which holds to all orders for one defect in an endless crystal (after Mingo and others, 2010). It's averaged over the defect's orientations, multiplied by the concentration, and added to the phonon's other rates. A rate that is given for a frequency is a weighted mean over the phonons within about 12% of it, each scaled to it as the fourth power (or within about 20% and as the square, for the pure crystal's). So near a sharp resonance it can be far from the rate at that very frequency. Mass and bonds interfere, so their separate parts don't add up to the whole. A resonance here is a frequency at which one scattering channel's phase shift rises through an odd multiple of π/2, where that channel scatters as strongly as it can. It may be sharp or very broad, and is counted only if the shift goes on by at least 0.1π before it falls back. The shifts are found with the crystal's spectrum smoothed over about 0.2% of its highest frequency, so a resonance that needs a sharper feature of that spectrum, such as a flat band's edge, isn't counted. In 200 tests on coarser grids of frequencies and wavevectors, 96% gave the same result within 3%. In the others the lowest resonance moved by up to 60%, or was found on only one grid.", "The pure crystal was relaxed in each method, at 0 K and with no thermal expansion. HSE06's was relaxed in r²SCAN with the hybrid's change in the forces and stress added, as found in a supercell of 64 atoms.", "Its harmonic force constants come from moving each atom by ±0.02 Å, in r²SCAN in a supercell of 216 atoms. HSE06's and PBEsol's are those, plus the method's own difference from r²SCAN in 64 atoms. Each supercell has one k-point, away from Γ, and a cutoff of 420 eV. The dipoles' long-range part has VASP's Born charges in PBEsol, and the electronic permittivity in r²SCAN from our DFT code.", "Its third- and fourth-order constants were fitted to the forces in small, randomly shaken supercells, in r²SCAN and in PBEsol. HSE06 has no fit of its own. It takes r²SCAN's, with the third order multiplied by 1.04, the ratio of the two methods' cubic forces in one shaken supercell.", "The conductivity is the lattice's alone, with three-phonon, four-phonon and natural isotope scattering, and is a mean over directions unless one is named. Relaxation times were summed over a mesh of 29,791 wavevectors, except in the three lowest branches, which our own script summed over 6,000 distinct ones that crowd towards Γ. There the three- and four-phonon rates are interpolated, with the three-phonon ones near Γ calculated on meshes two and four times as fine. For longer waves than were calculated, both are taken to fall as the square of the frequency. What the full solution of the Boltzmann equation adds to the relaxation times' result was taken from a mesh of 9,261 wavevectors, and the tunnelling between branches was added."], "known_error": "This method missed our pass mark against measurements at 300 K. For 11 impurities that give few free carriers, r²SCAN's added thermal resistivity is typically off by a factor of 1.6, either way, where the mark was 1.5. The worst three are off by 2.5 to 3, and the conductivity itself typically by 22%. Of 21 pairs of their samples that differ clearly, 15 are in the right order. A twelfth impurity gave no result. It's much worse for dopants that give free carriers. For five in Si, 3C-SiC and GaN, the measured added resistivity is typically four times r²SCAN's, and can be far more, probably because the carriers' own scattering is left out. So these values aren't those of a crystal with that many free carriers. The change in the force constants is cut off beyond the nearest atoms, in every method alike. Against r²SCAN's own forces for a frozen sound wave, on ten dopants, that put the bonds' part of the scattering off by about 10% in the middle of the acoustic band, and by a typical factor of 1.5 (2.7 at worst) at the lowest frequencies tested, either way. Against published calculations of 12 defects, r²SCAN's added resistivity is within 40% for nine. For three shallow dopants it's about two to four times smaller than theirs, which we haven't explained."}, "results": {"r²SCAN": {"mean_conductivity_at_300_K_without_free_carriers_W_per_m_K": {"pure": 1450, "1e17 per cm³": 1400, "1e18 per cm³": 1110, "1e19 per cm³": 418, "1e20 per cm³": 106, "1e21 per cm³": 32.3}, "defects_per_cm3_that_lower_it_by": {"a tenth": 3.6e+17, "half": 3.6e+18}, "with_1e20_defects_per_cm3": {"fall_at_300_K_percent": 93, "added_thermal_resistivity_at_300_K_m_K_per_kW": 8.7, "conductivity_at_300_K_with_part_of_the_scattering_W_per_m_K": {"the change of mass alone": 225, "the change of the bonds alone": 100}, "other_conductivities_W_per_m_K": {"at 200 K": {"pure": 2620, "with_defects": 144}, "at 400 K": {"pure": 882, "with_defects": 89.0}, "at 600 K": {"pure": 435, "with_defects": 71.8}, "with boundaries that limit free paths to 20 nm, at 300 K": {"pure": 24.7, "with_defects": 16.4}, "with boundaries that limit free paths to 100 nm, at 300 K": {"pure": 111, "with_defects": 36.5}, "with boundaries that limit free paths to 1000 nm, at 300 K": {"pure": 617, "with_defects": 61.9}}, "below_which_half_of_the_heat_is_carried_by_relaxation_times_at_300_K": {"frequency_THz": {"pure": 5.7}, "free_path_nm": {"pure": 870}}, "mean_scattering_rates_of_phonons_at_300_K_per_ns": {"1.5 THz": {"by_the_defects": 0.92, "by_their_mass_alone": 0.13, "by_their_bonds_alone": 0.89, "in_the_pure_crystal": 3.8}, "2 THz": {"by_the_defects": 3.0, "by_their_mass_alone": 0.4, "by_their_bonds_alone": 3.4, "in_the_pure_crystal": 7.9}, "3 THz": {"by_the_defects": 19, "by_their_mass_alone": 1.9, "by_their_bonds_alone": 89, "in_the_pure_crystal": 8.1}, "4 THz": {"by_the_defects": 80, "by_their_mass_alone": 6.4, "by_their_bonds_alone": 130, "in_the_pure_crystal": 4.7}, "6 THz": {"by_the_defects": 84, "by_their_mass_alone": 37, "by_their_bonds_alone": 75, "in_the_pure_crystal": 3.8}, "8 THz": {"by_the_defects": 85, "by_their_mass_alone": 60, "by_their_bonds_alone": 79, "in_the_pure_crystal": 9.2}}}, "lowest_resonance": "none up to 8.8 THz, below which over 90% of the pure crystal's heat is carried", "the_guest's_neighbours": [{"to": "2 B", "distance_Å": 1.43, "stretching_constant_eV_per_Å2": 16.1}, {"to": "2 B", "distance_Å": 2.82, "stretching_constant_eV_per_Å2": 0.7}], "As's_neighbours_in_the_pure_crystal": [{"to": "4 B", "distance_Å": 2.07, "stretching_constant_eV_per_Å2": 8.2}], "principal_stiffnesses_against_moving_that_atom_alone_eV_per_Å2": {"O": [5.3, 10.9, 38.3], "As in the pure crystal": [20.2, 20.2, 20.2]}}, "HSE06": {"mean_conductivity_at_300_K_without_free_carriers_W_per_m_K": {"pure": 1620, "1e17 per cm³": 1560, "1e18 per cm³": 1220, "1e19 per cm³": 445, "1e20 per cm³": 113, "1e21 per cm³": 34.0}, "defects_per_cm3_that_lower_it_by": {"a tenth": 3.3e+17, "half": 3.3e+18}, "with_1e20_defects_per_cm3": {"fall_at_300_K_percent": 93, "added_thermal_resistivity_at_300_K_m_K_per_kW": 8.3, "conductivity_at_300_K_with_part_of_the_scattering_W_per_m_K": {"the change of mass alone": 238, "the change of the bonds alone": 107}, "other_conductivities_W_per_m_K": {"at 200 K": {"pure": 2810, "with_defects": 154}, "at 400 K": {"pure": 1010, "with_defects": 94.1}, "at 600 K": {"pure": 505, "with_defects": 76.1}, "with boundaries that limit free paths to 20 nm, at 300 K": {"pure": 25.3, "with_defects": 16.9}, "with boundaries that limit free paths to 100 nm, at 300 K": {"pure": 114, "with_defects": 37.8}, "with boundaries that limit free paths to 1000 nm, at 300 K": {"pure": 657, "with_defects": 65.0}}, "below_which_half_of_the_heat_is_carried_by_relaxation_times_at_300_K": {"frequency_THz": {"pure": 5.8}, "free_path_nm": {"pure": 960}}, "mean_scattering_rates_of_phonons_at_300_K_per_ns": {"1.5 THz": {"by_the_defects": 0.85, "by_their_mass_alone": 0.12, "by_their_bonds_alone": 0.82, "in_the_pure_crystal": 3.2}, "2 THz": {"by_the_defects": 2.8, "by_their_mass_alone": 0.38, "by_their_bonds_alone": 3.1, "in_the_pure_crystal": 6.8}, "3 THz": {"by_the_defects": 18, "by_their_mass_alone": 1.8, "by_their_bonds_alone": 83, "in_the_pure_crystal": 7.6}, "4 THz": {"by_the_defects": 77, "by_their_mass_alone": 6.1, "by_their_bonds_alone": 130, "in_the_pure_crystal": 4.7}, "6 THz": {"by_the_defects": 83, "by_their_mass_alone": 35, "by_their_bonds_alone": 74, "in_the_pure_crystal": 3.5}, "8 THz": {"by_the_defects": 88, "by_their_mass_alone": 64, "by_their_bonds_alone": 80, "in_the_pure_crystal": 8.4}}}, "lowest_resonance": "none up to 8.9 THz, below which over 90% of the pure crystal's heat is carried", "the_guest's_neighbours": [{"to": "2 B", "distance_Å": 1.42, "stretching_constant_eV_per_Å2": 17.0}, {"to": "2 B", "distance_Å": 2.8, "stretching_constant_eV_per_Å2": 0.7}], "As's_neighbours_in_the_pure_crystal": [{"to": "4 B", "distance_Å": 2.06, "stretching_constant_eV_per_Å2": 8.9}], "principal_stiffnesses_against_moving_that_atom_alone_eV_per_Å2": {"O": [5.3, 11.3, 40.2], "As in the pure crystal": [21.1, 21.1, 21.1]}}, "PBEsol": {"mean_conductivity_at_300_K_without_free_carriers_W_per_m_K": {"pure": 1250, "1e17 per cm³": 1220, "1e18 per cm³": 994, "1e19 per cm³": 401, "1e20 per cm³": 106, "1e21 per cm³": 31.8}, "defects_per_cm3_that_lower_it_by": {"a tenth": 4.2e+17, "half": 4.2e+18}, "with_1e20_defects_per_cm3": {"fall_at_300_K_percent": 92, "added_thermal_resistivity_at_300_K_m_K_per_kW": 8.7, "conductivity_at_300_K_with_part_of_the_scattering_W_per_m_K": {"the change of mass alone": 221, "the change of the bonds alone": 100}, "other_conductivities_W_per_m_K": {"at 200 K": {"pure": 2250, "with_defects": 145}, "at 400 K": {"pure": 770, "with_defects": 88.0}, "at 600 K": {"pure": 382, "with_defects": 70.4}, "with boundaries that limit free paths to 20 nm, at 300 K": {"pure": 24.3, "with_defects": 16.1}, "with boundaries that limit free paths to 100 nm, at 300 K": {"pure": 108, "with_defects": 35.5}, "with boundaries that limit free paths to 1000 nm, at 300 K": {"pure": 569, "with_defects": 60.4}}, "below_which_half_of_the_heat_is_carried_by_relaxation_times_at_300_K": {"frequency_THz": {"pure": 5.4}, "free_path_nm": {"pure": 840}}, "mean_scattering_rates_of_phonons_at_300_K_per_ns": {"1.5 THz": {"by_the_defects": 1.0, "by_their_mass_alone": 0.14, "by_their_bonds_alone": 1.0, "in_the_pure_crystal": 3.5}, "2 THz": {"by_the_defects": 3.4, "by_their_mass_alone": 0.44, "by_their_bonds_alone": 4.1, "in_the_pure_crystal": 7.3}, "3 THz": {"by_the_defects": 23, "by_their_mass_alone": 2.2, "by_their_bonds_alone": 110, "in_the_pure_crystal": 6.9}, "4 THz": {"by_the_defects": 89, "by_their_mass_alone": 8.3, "by_their_bonds_alone": 110, "in_the_pure_crystal": 4.9}, "6 THz": {"by_the_defects": 87, "by_their_mass_alone": 47, "by_their_bonds_alone": 74, "in_the_pure_crystal": 4.0}, "8 THz": {"by_the_defects": 78, "by_their_mass_alone": 52, "by_their_bonds_alone": 69, "in_the_pure_crystal": 11}}}, "lowest_resonance": "none up to 8.4 THz, below which over 90% of the pure crystal's heat is carried", "the_guest's_neighbours": [{"to": "2 B", "distance_Å": 1.43, "stretching_constant_eV_per_Å2": 16.3}, {"to": "2 B", "distance_Å": 2.78, "stretching_constant_eV_per_Å2": 0.5}], "As's_neighbours_in_the_pure_crystal": [{"to": "4 B", "distance_Å": 2.07, "stretching_constant_eV_per_Å2": 8.4}], "principal_stiffnesses_against_moving_that_atom_alone_eV_per_Å2": {"O": [4.6, 10.0, 37.9], "As in the pure crystal": [19.5, 19.5, 19.5]}}}, "agreement": "At 300 K, 1e20 of these defects per cm³ lower the mean conductivity by 93% in r²SCAN, 93% in HSE06 and 92% in PBEsol. So the methods agree closely on the added resistivity, whose largest value is 1.06 times the smallest. Beside that of the As that it replaces, the guest's mean stiffness is 10% lower in r²SCAN, 10% lower in HSE06 and 10% lower in PBEsol. In every method the change of the bonds alone scatters more than that of mass. None of them has a resonance in the range that was searched.", "structure": {"host": {"cell_in_Å": {"r²SCAN": {"a": 4.787}, "HSE06": {"a": 4.768}, "PBEsol": {"a": 4.778}}, "sites_in_r²SCAN": [["B", "4a", 0.0, 0.0, 0.0], ["As", "4c", 0.25, 0.25, 0.25]], "starting_structure": "a measured one from the Crystallography Open Database"}, "the_guest's_place_in_r²SCAN_as_fractions_of_the_cell": [0.25, 0.25, 0.094], "nearby_atoms_in_r²SCAN_in_Å_from_the_guest_with_x_along_a_and_y_in_the_plane_of_a_and_b": [["O", 0.0, 0.0, 0.0], ["B", -0.94, -0.94, -0.51], ["B", 0.94, 0.94, -0.51], ["B", 1.34, -1.34, 2.09], ["B", -1.34, 1.34, 2.09], ["As", -2.38, 0.03, -1.67], ["As", -0.03, 2.38, -1.67], ["As", 0.03, -2.38, -1.67], ["As", 2.38, -0.03, -1.67], ["As", 2.26, 2.26, 0.74], ["As", -2.27, -2.27, 0.74], ["B", -1.22, 1.22, -2.89], ["B", 1.22, -1.22, -2.89], ["As", 2.4, -2.4, 0.76], ["As", -2.4, 2.4, 0.76]]}, "notes": {"on all the methods": ["These values are for this defect alone, spread at random, with no clusters or precipitates. The higher concentrations may be far more than the crystal can dissolve.", "A charged defect comes with free carriers or with other defects that balance its charge, and their own scattering is left out, as is any heat that carriers conduct. For a shallow dopant, the free carriers can scatter more than the dopant does.", "Scattering by the defect's spin, or by its hopping between equivalent distortions, is left out.", "In r²SCAN the guest has moved 0.8 Å off the site of the As that it replaces, so it isn't a plain substitution.", "Spin–orbit coupling is left out.", "In r²SCAN, the added resistivity at 1e20 per cm³ changes by 5.2% without the finest mesh of wavevectors, by relaxation times, and by 0.18% if the second neighbours' own force constants come from the strain alone.", "In the small supercell, one k-point leaves a force of up to 0.18 eV/Å in r²SCAN on the structure that was relaxed with several. So the defect feels its periodic images strongly there, and the other methods' differences from r²SCAN are less sure.", "The pure crystal's own force constants and scattering rates were calculated once beforehand, in 80 core-hours, which the runs below leave out.", "VASP prints its BRMIX warning once in a charged cell's first, rough run, since that starts from neutral atoms' density. That one is harmless."]}, "run_times": ["r²SCAN relaxation in VASP, 2 runs (64 to 216 atoms): 484 to 820 s each on 32 vCPUs (AMD EPYC, Intel Xeon).", "r²SCAN relaxation in VASP (64 atoms): 64 s on 16 vCPUs (AMD EPYC).", "r²SCAN force constants in VASP (64 atoms): 1,842 s on 16 vCPUs (AMD EPYC).", "the change in the force constants, and the supercell's stability, 4 runs: 1 to 2 s each on 4 vCPUs (AMD EPYC, Intel Xeon).", "r²SCAN force constants in VASP, 7 runs (216 atoms): 785 to 1,805 s each on 32 vCPUs (AMD EPYC, Intel Xeon).", "the T-matrix, and the Boltzmann equation in phono3py, 3 runs: 335 to 404 s each on 16 vCPUs (AMD EPYC).", "the scattering's phase shifts, for any resonances, 3 runs: 85 to 90 s each on 16 vCPUs (Intel Xeon).", "HSE06 relaxation in VASP (64 atoms): 779 s on 16 vCPUs (AMD EPYC).", "HSE06 single point, with the orbitals' phases, in VASP (64 atoms): 282 s on 16 vCPUs (AMD EPYC).", "HSE06 force constants in VASP, 4 runs (64 atoms): 876 to 2,249 s each on 16 vCPUs (AMD EPYC, Intel Xeon).", "PBEsol relaxation in VASP (64 atoms): 66 s on 16 vCPUs (Intel Xeon).", "PBEsol force constants in VASP (64 atoms): 548 s on 16 vCPUs (AMD EPYC)."]}